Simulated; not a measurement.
{"material": "amorphous Al₅₄Y₃₂Sr₁₄ oxynitride with 12% N", "nominal_atomic_percent": {"Al": 22.99, "N": 6.89, "O": 50.54, "Sr": 5.96, "Y": 13.62}, "how_its_cells_were_made": "The learned potential PET-MAD-S 1.6 cooled 6 melts of about 101 atoms (starting temperature 3500 to 4100 K) at 78 to 91 K/ps, with its pressure corrected to DFT's, to 45% of their starting temperature, and then to 300 K in a few ps. VASP, in r²SCAN+rVV10 without spin, then relaxed each glass's atoms and volume at 0 K. Springs kept the hot anions from pairing. So fast a quench leaves more disorder than a real glass has, and the composition may really crystallise or unmix.", "cells": 6, "density": {"method": "The volume that VASP's r²SCAN+rVV10 gave after the learned potential's quench.", "known_error": "It was 4% from the measured density (root mean square) in 45 oxide glasses and dense films.", "g_per_cm3": 4.06}, "thermal_conductivity": {"method": "Calculated by the harmonic theory of Allen and Feldman, in r²SCAN+rVV10 without spin, by our plane-wave PAW DFT code. That relaxed each cell's atoms again at its volume, to 0.003 eV/Å, and found its force constants by perturbation theory, at 500 eV and Γ. They were interpolated to 4×4×4 wavevectors, with the long-ranged forces of the Born charges. A mode's diffusivity sums its couplings to the others by the heat flux, and we gave that sum's delta function a Gaussian's standard deviation of 1.2 meV, which is four spacings of the lower half of the modes. The modes have Bose–Einstein statistics, and the structure is frozen at every temperature. Anharmonicity, the long free paths of sound waves, any electrons' heat and a film's interfaces are left out.", "known_error": "It usually reads low, and it failed its check on films. For about 55 bulk oxide glasses at room temperature, it gave a median 0.8 of the measured value, and 0.65 to 1.1 for eight in ten. About a quarter of those were measured as diffusivities, which we multiplied by our own heat capacities. For 19 oxide and nitride films the median was 0.8 too, but that range was 0.5 to 1.6, and it predicted the changes between one laboratory's films no better than assuming none. In–Zn and In–Ga–Zn oxides read 0.45 to 0.75, and no oxide of Hf or Zr could be checked. Other temperatures are nearly unchecked, and the cold values can be much lower still, as Si₃N₄'s was at 100 K.", "numerical_tests": "In tests on three to fourteen oxide cells each, other k-points, a higher cutoff or HSE06 moved the value at 300 K by under 2%. Twice the atoms moved Al₂O₃'s by 2%, and SiO₂'s by −1 ± 8%. VASP's force constants, with our own sum, agreed within 3% in two cells.", "at_300_k_w_per_m_k": 0.867, "its_standard_error_over_the_cells": 0.01, "by_cell_at_300_k_w_per_m_k": {"1": 0.858, "2": 0.847, "3": 0.914, "4": 0.841, "5": 0.885, "6": 0.857}, "thermal_diffusivity_at_300_k_mm2_per_s": 0.388, "by_temperature_w_per_m_k": {"100 K": 0.425, "150 K": 0.595, "200 K": 0.717, "250 K": 0.805, "300 K": 0.867, "400 K": 0.947, "500 K": 0.992, "600 K": 1.02}}, "minimum_thermal_conductivity": {"method": "Cahill and Pohl's formula, for comparison, with the speeds of sound from Voigt's averages of VASP's r²SCAN+rVV10 elastic constants. For those a learned potential proposed how the ions follow a strain.", "known_error": "For about 75 oxides and nitrides, the value at 300 K was a median 1.0 times the measured one, and 0.7 to 1.6 for eight in ten. Such cells' Young's moduli average about a fifth under the measured ones, so the speeds are probably a tenth low.", "longitudinal_and_transverse_speeds_km_per_s": [6.13, 3.24], "at_300_k_w_per_m_k": 1.1, "at_high_temperature_w_per_m_k": 1.2}, "thermodynamics": {"method": "Our harmonic sums over the same r²SCAN+rVV10 modes of our DFT code, at constant volume.", "known_error": "They weren't checked against measurements. They leave out anharmonicity, expansion, the glass transition and the configurational entropy.", "heat_capacity_j_per_g_k": {"100 K": 0.212, "150 K": 0.329, "200 K": 0.423, "250 K": 0.495, "300 K": 0.55, "400 K": 0.624, "500 K": 0.667, "600 K": 0.693}, "vibrational_entropy_at_300_k_j_per_k_and_mole_of_atoms": 17.9, "zero_point_energy_mev_per_atom": 75.4}, "vibrations": {"method": "Our sums over the same harmonic r²SCAN+rVV10 modes and Allen–Feldman diffusivities of our DFT code, with the cells pooled. A participation ratio is 1 where all atoms share a mode's energy equally.", "known_error": "They weren't checked against measurements. In four cells of various glasses, VASP's wavenumbers agreed within about 5 cm⁻¹ (root mean square). So small a cell describes the lowest band poorly, and overstates a localised mode's participation ratio.", "columns": ["per cent of the modes", "their mean diffusivity in mm²/s", "per cent of the conductivity at 300 K", "their mean participation ratio at Γ", "per cent of the infrared intensity at Γ, by the Born charges of every cell"], "by_wavenumber_per_cm": {"0 to 100": [7.1, 0.685, 17.2, 0.2, 1.2], "100 to 200": [16.9, 0.488, 28.3, 0.3, 6.0], "200 to 300": [15.7, 0.373, 18.6, 0.44, 9.4], "300 to 400": [14.9, 0.343, 14.6, 0.41, 13.8], "400 to 500": [12.2, 0.315, 9.6, 0.37, 14.5], "500 to 600": [9.5, 0.264, 5.2, 0.3, 13.1], "600 to 700": [8.4, 0.198, 2.8, 0.24, 15.5], "700 to 800": [8.8, 0.201, 2.4, 0.19, 16.9], "800 to 900": [5.3, 0.214, 1.2, 0.14, 8.0], "900 to 1000": [1.2, 0.09, 0.1, 0.03, 1.7], "1000 to 1100": [0.1, 0.014, 0.0, 0.02, 0.1]}}, "dielectric_response": {"method": "Perturbation theory in r²SCAN+rVV10 by our DFT code, on a shifted 2×2×2 mesh, with the ions' part from the harmonic modes at Γ. One soft mode can dominate that part in a cell, so these are medians over every cell.", "known_error": "These weren't themselves checked against measurements. In 356 oxide cells both constants were a median 2% above those of a method in VASP, whose static constant erred by about 25% against measured oxides. That one was 1.6 to 1.8 times too high for five of nine films with much La or Zr, and only 0.4 to 0.6 of the four highest measured constants, those of Nb₂O₅, SrTa₂O₆, LaLuO₃ and a bismuth borate.", "electronic_dielectric_constant": 3.41, "static_dielectric_constant": 13.0, "mean_born_charges_e": {"Al": 2.56, "N": -2.38, "O": -2.11, "Sr": 2.5, "Y": 3.58}}, "run_times": ["r²SCAN+rVV10 relaxation, perturbation theory with a field and Allen–Feldman sums in our DFT code, 6 runs (101 atoms): 417 to 522 s each on 16 vCPUs (AMD EPYC)."]}